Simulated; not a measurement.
{"formula": "Co4Ni3", "space_group": "Immm", "property": "surface energy and work function", "of": {"face": "(0 1 1)", "terminations": ["Ni, with Ni at 0.50 Å and Co at 1.01 Å beneath it as cut", "Ni, with Co at 0.51 Å beneath it as cut"]}, "method": {"name": "r²SCAN on a slab", "program": "dft", "known_error": "In our r²SCAN tests on four faces of Fe and Ni, work functions were 0.25 to 1.0 eV too low, and Fe's mean surface energy matched measurement; other magnets' are untested."}, "notes": ["The slab was started in the crystal's magnetic order, and no other was tried at the face.", "The surface stress is rough: in our test on one face of a metal, it went from 0.8 to 1.9 N/m with the mesh and the thickness.", "The moments are sizes, for each element's outermost atoms, however deep those lie. Each is within a sphere whose radius is about 0.4 of its atom's shortest bond, so a change in that bond at the face changes the value by that alone.", "The cut breaks 56.7 Co–Ni (2.48 to 2.49 Å), 9.5 Co–Co (2.49 Å) and 4.7 Ni–Ni (2.43 Å) bonds per nm², for the two new faces together.", "The slab's two sides differ, so its energy and stress are their means, and any pair of numbers is in the order of the terminations.", "The slab is bare and stoichiometric. A learned potential (PET-OMat) chose its cut and starting positions, from which r²SCAN relaxed it, with its middle held. A reconstruction may have been missed, and no other thickness was tried.", "The remaining notes are on the crystal's structure and ground state.", "r²SCAN puts the magnetic metals Cr, Fe and Co too low in energy beside many of their compounds, so one that has been made can seem unstable, most of all where that element is among its competing phases.", "r²SCAN can give a metal moments that are too large, or that the real one lacks, and can choose the wrong order."], "values": {"mean_surface_energy_J_per_m2": 2.69, "work_function_eV": [4.59, 4.6], "mean_tensile_surface_stress_averaged_over_directions_N_per_m": 0.8, "outer_atoms_move_out_from_slab_middle_A": [{"Ni": -0.16}, {"Ni": -0.14}], "moment_within_spheres_of_topmost_atoms_μB": [{"Ni": 0.85, "Co": 2.07}, {"Ni": 0.85, "Co": 2.06}], "their_moment_within_spheres_in_the_crystal_μB": [{"Ni": 0.78, "Co": 1.98}, {"Ni": 0.77, "Co": 1.98}]}, "structure": {"cell": {"a": 2.423, "b": 3.598, "c": 17.09}, "sites": [["Co", "4i", 0, 0, 0.286], ["Co", "4i", 0, 0, 0.4284], ["Ni", "2a", 0, 0, 0], ["Ni", "4i", 0, 0, 0.1423]], "relaxed_in": "r²SCAN", "starting_structure": "a calculated one from the Alexandria database", "slab": {"atoms": 21, "thickness_A": 10.6, "surface_cell": {"a": 2.42, "b": 8.82, "gamma": 82.1}}}, "ground_state": {"method": "r²SCAN", "program": "dft", "energy_above_hull_meV_per_atom": 23, "magnetic_order": "ferromagnetic"}, "notes_on_the_results": {"notes": ["Another cut of this face gives 2.69 J/m²."]}, "run_times": {"this_property": ["The learned potential PET-OMat, first guess at the structure, which DFT may not use (7 atoms): 8 s on 4 vCPUs (AMD EPYC).", "The learned potential PET-OMat, screening and relaxations of candidate slabs, 3 runs (at most 96 atoms): from 38 s (1 face) to 1.9 min (14 faces) on 16 vCPUs (AMD EPYC), summing to 3.3 min.", "r²SCAN relaxation in a fixed cell, 6 runs (spin-polarised, cell with vacuum): from 72 s (28 atoms, 90 k-points, 4 steps) to 7.8 min (21 atoms, 75 k-points, 4 steps) on 16 vCPUs (Intel Xeon), summing to 25 min.", "r²SCAN single point, 11 runs (spin-polarised): from 57 s (14 atoms, 1,748 k-points) to 7.9 min (42 atoms, 92 k-points, cell with vacuum) on 16 vCPUs, summing to 38 min.", "Together these used 18 vCPU-hours.", "These runs were for 6 cuts of its faces together."]}}